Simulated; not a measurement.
{"material": "ZrO2 with Ce on 12.5% of the cation sites, as a (111) film at -2% biaxial strain", "series": ["ZrO2 with n Ce on cation sites, in a cell of 32 formula units, as a (111) film at -2% strain: the number n changes", "Fluorite oxides with 4 Ce on cation sites, in a cell of 32 formula units, as a (111) film at -2% strain: the host changes", "ZrO2 with 4 X on cation sites, in a cell of 32 formula units, as a (111) film at -2% strain: the element X changes", "ZrO2 with 4 Ce on cation sites, in a cell of 32 formula units, as a (111) film: the strain changes"], "method": "Plane-wave PAW DFT in our DFT code, with static nuclei, in a neutral periodic cell of 32 formula units, Zr28Ce4O64. Structures were searched with the learned potential PET-MAD, which also proposed the steps, and relaxed on r²SCAN+rVV10's forces at the k-point (¼, ¼, ¼). Values in r²SCAN, PBEsol and LDA are each relaxed again in that functional, on its own lattice, and HSE06's are single points on the r²SCAN+rVV10 structures. Energies, gaps and charges are taken on four k-points that include Γ, after a search for lower electronic states, which also tries spin in the main method, and in the others if the gap is narrow. A gap is between the last filled and the first empty level there, a defect's included. The smooth cutoff is centred at 570 eV, or 510 eV in HSE06. The film is a bulk cell with no surfaces, whose plane is held at this strain from the same composition's stress-free polar phase (positive is tensile). It can stretch and shear out of that plane. The polar phase's long axis is a, its polar and spacer layers alternate along b, and its polar axis is c. Space groups are those of the pure oxides. The starting state was tested for a plateau by relaxing its atoms further, towards 0.001 eV/Å, and then its cell if they moved, and any fall of over 0.5 meV per formula unit was kept. The reversed states and any minimum on a route weren't tested so. The cations are in one fixed quasi-random arrangement. Coordinations are Hoppe's effective ones, with their weighted bond lengths. The dopants' and vacancies' sites aren't searched again in the reversed state, so it can differ in energy. Uniform reversal is a climbing elastic band on which the rows of anions along c are held in step, as is the ions' net shift along a and b. The atoms are otherwise free. A barrier is its top over the starting state. That top wasn't tested for a second unstable direction, so a lower way may lie beside it. The polarisation is half the charge that a reversal moves along c, by Berry phases. Those phases, and the images' and the reversed state's energies, are at (¼, ¼, ¼). The steepest slope is the field along c at which the band's own path would run downhill throughout. Nothing is relaxed in a field, so it only estimates the intrinsic coercive field. Real films switch by nuclei and moving walls, at lower fields. The free path holds no atoms, and its barrier depends on the cell's size. It was searched with PET-MAD, on which its way between the saddles rests. The other methods have only the saddle that is highest in the main one.", "known_errors": ["The checks against measurements give mean differences, for r²SCAN+rVV10 unless another method is named. Our marks were set beforehand. A value's is in brackets, and changes between compositions or stresses have to be within 50% of their size, with 80% going the right way.", "The polarisation by the tetragonal route, against spontaneous ones inferred from Y-doped HfO2 films: 12% off on 3 values (mark 20%). This met our marks.", "That polarisation, against √3 times the remanent one of (111) HfO2 films with Ce, Y or Zr: 2.1 times as large on 5 values (mark 20%); the changes are 46% off; 2 of 2 go the right way. This missed our marks. A remanent value counts only the part of a film that is polar and switches.", "The steepest slope of a uniform reversal's energy against its polarisation, on the route where it's least, against the coercive fields along c of (111) HfO2 films with Ce, Y or Zr: 7.7 times as large on 5 values (mark 50%). This missed our marks. Films switch by nuclei and moving walls.", "Barriers have no measured values. Other dopants weren't checked, nor the effects of vacancies or strain.", "VASP's r²SCAN+rVV10 differs by 4% on 22 barriers (of 74 meV per formula unit on average).", "In undoped crystals, on 24 barriers (of 106 meV per formula unit on average), the differences from the RPA are 5% for r²SCAN+rVV10, 7% for r²SCAN, 5% for PBEsol, 9% for LDA and 12% for HSE06.", "The free path is searched twice, the second time harder, and the lower sound one is kept. ", "Our DFT code warns that the Berry phases' mesh is coarse, but 2×2×4 k-points changed 15 polarisations by 0.3% at most.", "Another quasi-random arrangement of the dopants changed 48 uniform barriers by 11% on average, and 37 meV per formula unit at most."], "doubts": ["Some of these results are doubtful; see the notes after them."], "starting_state": {"r²SCAN+rVV10": {"a_b_c_A": [5.255, 5.083, 5.122], "angles_deg": [88.3, 88.5, 88.6], "volume_per_cation_site_A3": 34.16, "by_element": {"Ce": {"coordination": 6.8, "bond_A": 2.263, "bader_charge_e": 2.41}, "Zr": {"coordination": 6.7, "bond_A": 2.137, "bader_charge_e": 2.69}, "O": {"coordination": 3.4, "bond_A": 2.147, "bader_charge_e": -1.33}}, "mean_anion_shifts_from_fluorite_A": {"tetragonal_along_a": 0.335, "polar_along_c": 0.269, "antipolar_along_c": 0.263}, "mean_stress_in_the_plane_GPa": -7.2}, "gap_eV": {"r²SCAN+rVV10": 2.38, "HSE06": 3.97}}, "uniform_reversal": {"by the tetragonal structure": {"motion": "The threefold oxygens go back through their fluorite sites, and the same layers end polar.", "barrier_meV_per_formula_unit": {"r²SCAN+rVV10": 23.6, "r²SCAN": 21.7, "PBEsol": 21.1, "LDA": 20.5, "HSE06": 19.9}, "polarisation_uC_per_cm2": {"r²SCAN+rVV10": 51.2, "r²SCAN": 48.7, "PBEsol": 50.6, "LDA": 51.4}, "steepest_slope_as_a_field_there_and_back_MV_per_cm": {"r²SCAN+rVV10": [7.9, 5.5], "r²SCAN": [6.6, 4.3], "PBEsol": [7.5, 5.5], "LDA": [11.2, 8.6]}, "reversed_state's_energy_meV_per_formula_unit": {"r²SCAN+rVV10": 9.7, "r²SCAN": 9.8, "PBEsol": 9.9, "LDA": 11.2}, "r²SCAN+rVV10": {"tetragonal_minimum": "yes", "note": "A structure on the way lies below both polar states, so they're only metastable against it.", "polarisation_normal_to_the_film_uC_per_cm2": 30.5, "anions'_mean_travel_against_the_cations_A": 0.557, "effective_charge_of_an_anion_over_that_travel_e": -1.96, "images": {"charge_switched_uC_per_cm2": [0.0, 6.7, 13.6, 21.2, 30.5, 41.1, 50.9, 61.2, 71.3, 81.0, 88.0, 95.2, 102.4], "energy_meV_per_formula_unit": [0.0, 3.6, 10.1, 13.5, 8.7, -3.4, -9.5, -0.3, 16.2, 23.6, 20.7, 13.7, 9.7], "largest_force_left_eV_per_A": 0.03}}, "top": {"r²SCAN+rVV10": {"a_b_c_A": [5.266, 5.101, 5.122], "angles_deg": [88.1, 88.4, 88.3], "volume_per_cation_site_A3": 34.34, "by_element": {"Ce": {"coordination": 6.9, "bond_A": 2.266, "bader_charge_e": 2.41}, "Zr": {"coordination": 6.4, "bond_A": 2.131, "bader_charge_e": 2.69}, "O": {"coordination": 3.2, "bond_A": 2.144, "bader_charge_e": -1.33}}, "mean_anion_shifts_from_fluorite_A": {"tetragonal_along_a": 0.3, "polar_along_c": -0.164, "antipolar_along_c": -0.135}, "mean_stress_in_the_plane_GPa": -6.5}, "gap_eV": {"r²SCAN+rVV10": 2.52, "HSE06": 4.08}}}, "with the layers changing roles": {"motion": "The spacer layers turn polar as the polar ones turn into spacers. Halfway is the Pbcn structure, or the tetragonal one where the antipolar shift vanishes.", "barrier_meV_per_formula_unit": {"r²SCAN+rVV10": 13.6, "r²SCAN": 12.6, "PBEsol": 11.5, "HSE06": 11.0}, "polarisation_uC_per_cm2": {"r²SCAN+rVV10": 48.8, "r²SCAN": 45.8, "PBEsol": 46.3}, "steepest_slope_as_a_field_there_and_back_MV_per_cm": {"r²SCAN+rVV10": [5.3, 5.3], "r²SCAN": [4.1, 3.9], "PBEsol": [4.1, 4.9]}, "reversed_state's_energy_meV_per_formula_unit": {"r²SCAN+rVV10": 5.9, "r²SCAN": 5.3, "PBEsol": 4.5}, "antipolar_shift_near_halfway_A": {"r²SCAN+rVV10": 0.01, "r²SCAN": 0.02, "PBEsol": 0.01}, "r²SCAN+rVV10": {"note": "A structure on the way lies below both polar states, so they're only metastable against it.", "polarisation_normal_to_the_film_uC_per_cm2": 29.1, "anions'_mean_travel_against_the_cations_A": 0.53, "effective_charge_of_an_anion_over_that_travel_e": -1.97, "images": {"charge_switched_uC_per_cm2": [0.0, 9.8, 21.1, 30.5, 38.5, 44.7, 51.4, 56.7, 62.5, 70.4, 79.9, 88.4, 97.7], "energy_meV_per_formula_unit": [0.0, 6.7, 13.7, 8.6, -0.2, -5.7, -7.2, -5.8, -0.7, 8.1, 13.0, 10.0, 5.9], "largest_force_left_eV_per_A": 0.05}}, "top": {"r²SCAN+rVV10": {"a_b_c_A": [5.261, 5.101, 5.137], "angles_deg": [87.9, 88.3, 88.3], "volume_per_cation_site_A3": 34.41, "by_element": {"Ce": {"coordination": 7.1, "bond_A": 2.276, "bader_charge_e": 2.41}, "Zr": {"coordination": 6.4, "bond_A": 2.133, "bader_charge_e": 2.69}, "O": {"coordination": 3.2, "bond_A": 2.147, "bader_charge_e": -1.33}}, "mean_anion_shifts_from_fluorite_A": {"tetragonal_along_a": 0.295, "polar_along_c": 0.147, "antipolar_along_c": 0.124}, "mean_stress_in_the_plane_GPa": -5.3}, "gap_eV": {"r²SCAN+rVV10": 2.51, "HSE06": 4.05}}}, "across the cation planes": {"motion": "The threefold oxygens go on through a plane of cations, by the Pbcm structure. That moves charge the opposite way to the other two routes.", "barrier_meV_per_formula_unit": {"r²SCAN+rVV10": 118.2, "r²SCAN": 131.7, "PBEsol": 125.7, "LDA": 124.1, "HSE06": 151.8}, "polarisation_uC_per_cm2": {"r²SCAN+rVV10": 69.2, "r²SCAN": 70.9, "PBEsol": 70.3, "LDA": 71.4}, "steepest_slope_as_a_field_there_and_back_MV_per_cm": {"r²SCAN+rVV10": [12.0, 11.5], "r²SCAN": [13.0, 12.4], "PBEsol": [12.9, 12.3], "LDA": [13.3, 12.3]}, "reversed_state's_energy_meV_per_formula_unit": {"r²SCAN+rVV10": 6.5, "r²SCAN": 6.6, "PBEsol": 6.6, "LDA": 7.5}, "r²SCAN+rVV10": {"polarisation_normal_to_the_film_uC_per_cm2": 41.2, "anions'_mean_travel_against_the_cations_A": 0.727, "effective_charge_of_an_anion_over_that_travel_e": -2.03, "images": {"charge_switched_uC_per_cm2": [0.0, 7.7, 17.9, 32.3, 50.1, 69.8, 87.4, 104.5, 119.4, 130.3, 138.3], "energy_meV_per_formula_unit": [0.0, 4.8, 23.1, 57.9, 98.9, 118.2, 103.7, 68.3, 32.5, 12.1, 6.5], "largest_force_left_eV_per_A": 0.03}}, "top": {"r²SCAN+rVV10": {"a_b_c_A": [5.278, 5.046, 5.032], "angles_deg": [89.7, 89.2, 88.7], "volume_per_cation_site_A3": 33.49, "by_element": {"Ce": {"coordination": 6.6, "bond_A": 2.263, "bader_charge_e": 2.4}, "Zr": {"coordination": 6.1, "bond_A": 2.12, "bader_charge_e": 2.67}, "O": {"coordination": 3.0, "bond_A": 2.121, "bader_charge_e": -1.32}}, "mean_anion_shifts_from_fluorite_A": {"tetragonal_along_a": 0.378, "polar_along_c": 0.625, "antipolar_along_c": 0.626}, "mean_stress_in_the_plane_GPa": -5.2}, "gap_eV": {"r²SCAN+rVV10": 2.36, "HSE06": 3.96}}}}, "easiest_uniform_route": {"r²SCAN+rVV10": "with the layers changing roles", "r²SCAN": "with the layers changing roles", "PBEsol": "with the layers changing roles", "HSE06": "with the layers changing roles"}, "lowest_free_path_found": {"search": "PET-MAD relaxed 14 paths, towards 3 reversed states. The one that was kept, by its r²SCAN+rVV10 top, began as the route with the layers changing roles, taken as a moving front. It has 2 high summits in PET-MAD, of which r²SCAN+rVV10 refined 1.", "barrier_meV_per_formula_unit": {"r²SCAN+rVV10": 9.0, "r²SCAN": 8.8, "PBEsol": 6.5, "LDA": 2.4, "HSE06": 8.1}, "r²SCAN+rVV10": {"barrier_eV_per_cell": 0.29, "barrier_over_the_lowest_uniform_one": 0.66, "rows_of_oxygen_at_the_top": {"under a fifth of the way": 8, "on their way": 8, "over four fifths of the way": 0}}, "top": {"r²SCAN+rVV10": {"a_b_c_A": [5.244, 5.108, 5.146], "angles_deg": [87.7, 88.4, 88.5], "volume_per_cation_site_A3": 34.4, "by_element": {"Ce": {"coordination": 7.2, "bond_A": 2.285, "bader_charge_e": 2.41}, "Zr": {"coordination": 6.5, "bond_A": 2.137, "bader_charge_e": 2.69}, "O": {"coordination": 3.3, "bond_A": 2.151, "bader_charge_e": -1.33}}, "mean_anion_shifts_from_fluorite_A": {"tetragonal_along_a": 0.291, "polar_along_c": 0.157, "antipolar_along_c": 0.13}, "mean_stress_in_the_plane_GPa": -4.9}, "gap_eV": {"r²SCAN+rVV10": 2.45, "HSE06": 3.97}}}, "changes": {"from": "ZrO2 with Ce on 12.5% of the cation sites, as a (111) film at 0% biaxial strain", "the barrier to uniform reversal by the tetragonal structure, in meV per formula unit": {"r²SCAN+rVV10": -1.4, "r²SCAN": -3.4, "PBEsol": -1.8, "HSE06": -4.7, "methods_agree_on_the_sign": "too close to tell"}, "the barrier to uniform reversal with the layers changing roles, in meV per formula unit": {"r²SCAN+rVV10": -11.0, "r²SCAN": -11.9, "PBEsol": -10.7, "HSE06": -13.3, "methods_agree_on_the_sign": "yes among these, but there is no value in LDA"}, "the barrier to uniform reversal across the cation planes, in meV per formula unit": {"r²SCAN+rVV10": -14.7, "r²SCAN": -13.0, "PBEsol": -12.6, "LDA": -15.1, "HSE06": -12.6, "methods_agree_on_the_sign": "yes"}, "the barrier on the lowest free path found, in meV per formula unit": {"r²SCAN+rVV10": -12.0, "r²SCAN": -13.0, "PBEsol": -12.3, "LDA": -10.8, "HSE06": -14.2, "methods_agree_on_the_sign": "yes"}, "the polarisation that reverses by the tetragonal structure, in μC/cm²": {"r²SCAN+rVV10": 3.6, "r²SCAN": 3.0, "PBEsol": 2.7, "LDA": 2.2, "methods_agree_on_the_sign": "yes"}, "the polarisation that reverses across the cation planes, in μC/cm²": {"r²SCAN": -1.2, "PBEsol": -0.8, "LDA": -0.3, "methods_agree_on_the_sign": "too close to tell"}}, "r²SCAN+rVV10_structure_at_the_top_with_the_layers_changing_roles": {"cell_A": [[10.519, 0.179, 0.195], [0.118, 10.2, 0.195], [0.118, 0.179, 10.271]], "fractional_positions": {"Ce": "0.0041 0.9985 0.0116; 0.2462 0.5012 0.2632; 0.5048 0.5021 0.5134; 0.4970 0.7552 0.7670", "Zr": "0.0050 0.0001 0.5057; 0.9891 0.2470 0.2580; 0.9900 0.2465 0.7532; 0.0085 0.5034 0.0047; 0.0036 0.5004 0.5106; 0.9879 0.7384 0.2561; 0.9895 0.7450 0.7516; 0.2413 0.0067 0.2602; 0.2388 0.0128 0.7562; 0.2595 0.2450 0.0022; 0.2623 0.2459 0.5085; 0.2404 0.5119 0.7583; 0.2599 0.7483 0.0159; 0.2613 0.7550 0.5153; 0.5120 0.0070 0.0074; 0.5082 0.0045 0.5026; 0.4874 0.2416 0.2488; 0.4912 0.2413 0.7535; 0.5038 0.4942 0.0085; 0.4916 0.7472 0.2546; 0.7406 0.0100 0.2571; 0.7448 0.0088 0.7556; 0.7624 0.2528 0.0118; 0.7625 0.2486 0.5090; 0.7413 0.5099 0.2579; 0.7461 0.5053 0.7608; 0.7595 0.7441 0.0077; 0.7617 0.7493 0.5068", "O": "0.1435 0.1366 0.1353; 0.1015 0.1333 0.3834; 0.1407 0.1397 0.6320; 0.1123 0.1439 0.8796; 0.0846 0.3882 0.1562; 0.1525 0.3845 0.4183; 0.0865 0.3994 0.6683; 0.1700 0.3980 0.9129; 0.1334 0.6384 0.1306; 0.1019 0.6352 0.3892; 0.1400 0.6405 0.6344; 0.1032 0.6359 0.8818; 0.0906 0.8892 0.1736; 0.1687 0.8988 0.4181; 0.0853 0.8972 0.6634; 0.1678 0.8894 0.9054; 0.3912 0.1114 0.1332; 0.3535 0.1171 0.3823; 0.3939 0.1214 0.6305; 0.3574 0.1151 0.8800; 0.3453 0.3569 0.1404; 0.4021 0.3605 0.3922; 0.3399 0.3651 0.6512; 0.4196 0.3555 0.9028; 0.3981 0.6189 0.1351; 0.3576 0.6298 0.3892; 0.3823 0.6226 0.6439; 0.3517 0.6129 0.8951; 0.3306 0.8531 0.1698; 0.4223 0.8626 0.4096; 0.3377 0.8737 0.6534; 0.4108 0.8638 0.9274; 0.6395 0.1374 0.1308; 0.6028 0.1384 0.3812; 0.6448 0.1402 0.6341; 0.6067 0.1341 0.8823; 0.5863 0.3937 0.1632; 0.6658 0.3904 0.4073; 0.5958 0.3897 0.6714; 0.6677 0.3927 0.9139; 0.6423 0.6384 0.1367; 0.6132 0.6452 0.3826; 0.6486 0.6348 0.6360; 0.6118 0.6272 0.8932; 0.5870 0.8972 0.1621; 0.6710 0.8991 0.4110; 0.5947 0.9039 0.6542; 0.6596 0.8869 0.9034; 0.8862 0.1232 0.1430; 0.8522 0.1136 0.3883; 0.8944 0.1178 0.6356; 0.8522 0.1219 0.8824; 0.8349 0.3632 0.1585; 0.9143 0.3584 0.4088; 0.8412 0.3638 0.6537; 0.9195 0.3584 0.9089; 0.8902 0.6159 0.1350; 0.8556 0.6136 0.3861; 0.8932 0.6182 0.6365; 0.8562 0.6126 0.8867; 0.8374 0.8628 0.1546; 0.9204 0.8542 0.4098; 0.8375 0.8627 0.6537; 0.9066 0.8542 0.9011"}}, "notes_on_the_results": {"doubts": ["In LDA, the reversed state of the route with the layers changing roles relaxed to a structure nearer to the tetragonal phase. It ended 0.11 Å rms from the pure tetragonal phase, with 0 atoms over 0.7 Å from its sites, and 10% of the way to the polar phase."]}, "run_times": ["tighter r²SCAN+rVV10 relaxations of the phases in our DFT code, 5 runs (96 atoms): 51 to 98 s each on 8 vCPUs (AMD EPYC, AMD EPYC 9755).", "one route's r²SCAN+rVV10 relaxations and elastic bands in our DFT code, with starts and steps from PET-MAD, 3 runs (96 atoms): 829 to 1,011 s each on 8 vCPUs (AMD EPYC 9755).", "a search for paths with PET-MAD, and its r²SCAN+rVV10 saddles in our DFT code, 2 runs (96 atoms): 961 to 1,497 s each on 16 vCPUs (AMD EPYC 9755).", "r²SCAN+rVV10 single points in our DFT code, with a search for lower electronic states and Bader charges (96 atoms): 1,571 s on 8 vCPUs (AMD EPYC 9755).", "the phases, bands and saddle relaxed again in r²SCAN, in our DFT code, with steps from PET-MAD (96 atoms): 2,335 s on 8 vCPUs (AMD EPYC 9755).", "tighter r²SCAN relaxations of the phases in our DFT code (96 atoms): 267 s on 8 vCPUs (AMD EPYC 9755).", "r²SCAN single points in our DFT code, with a search for lower electronic states (96 atoms): 682 s on 8 vCPUs (AMD EPYC 9755).", "the phases, bands and saddle relaxed again in PBEsol, in our DFT code, with steps from PET-MAD (96 atoms): 1,685 s on 8 vCPUs (AMD EPYC 9755).", "tighter PBEsol relaxations of the phases in our DFT code (96 atoms): 204 s on 8 vCPUs (AMD EPYC 9755).", "PBEsol single points in our DFT code, with a search for lower electronic states (96 atoms): 539 s on 8 vCPUs (AMD EPYC 9755).", "the phases, bands and saddle relaxed again in LDA, in our DFT code, with steps from PET-MAD (96 atoms): 1,277 s on 8 vCPUs (AMD EPYC 9755).", "tighter LDA relaxations of the phases in our DFT code (96 atoms): 168 s on 8 vCPUs (AMD EPYC 9755).", "LDA single points in our DFT code, with a search for lower electronic states (96 atoms): 397 s on 8 vCPUs (AMD EPYC 9755).", "HSE06 single points in our DFT code, with a search for lower electronic states (96 atoms): 81 s on one H100.", "r²SCAN+rVV10 single points in our DFT code, with a search for lower electronic states and Berry phases (96 atoms): 2,673 s on 8 vCPUs (AMD EPYC 9755).", "r²SCAN single points in our DFT code, with a search for lower electronic states and Berry phases (96 atoms): 2,626 s on 8 vCPUs (AMD EPYC 9755).", "PBEsol single points in our DFT code, with a search for lower electronic states and Berry phases (96 atoms): 1,148 s on 8 vCPUs (AMD EPYC 9755).", "LDA single points in our DFT code, with a search for lower electronic states and Berry phases (96 atoms): 790 s on 8 vCPUs (AMD EPYC 9755)."]}